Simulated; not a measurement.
{"formula": "DyFe2Ge2", "space_group": "I4/mmm", "property": "optical response and colour of a metal", "method": {"name": "r²SCAN", "program": "our DFT code", "known_error": "In our tests on 21 metals, its reflectance near 633 nm missed the measured one by 4 percentage points in the median, but by 19 to 28 in copper, TiN and AuAl₂, and in an earlier test by 38 in VN."}, "notes": ["The spectrum is that of independent particles, without local fields or spin–orbit coupling. The free electrons' damping isn't calculated, but taken as 0.1 eV. The transitions between bands are smeared by 0.1 eV, and their lifetimes, which would smooth peaks and dips, are left out.", "A reflectance is a flat surface's at normal incidence, and the colour is that of its mirror reflection in daylight. They and ε are means over polarisations. The film is free-standing and has that mean ε, and the sunlight is AM1.5G. The sphere is far smaller than the wavelength, and a value for a range is a mean over photon energy.", "These are the figures of the magnetic order that is given, and can change much with that order. The plasma energy and colour can be far off if the moments are false. The 4f electrons of Dy are held in the core, so every transition from or to them is missing.", "The lowest plasmon is taken as the first energy at which ε₁ rises through zero with an ε₂ under 2, or under 5 if that zero is sharp. The strongest peak of energy loss can lie far higher. Over 8 eV ε₁ often grazes zero, so the plasmon can be many eV wide, and another zero could have counted. Its energy hasn't been tested against measurement.", "The remaining notes are on the crystal's structure and ground state.", "Dy is calculated as trivalent, with its 4f electrons held in the core, so their moment and levels are left out. Its PAW file is pslibrary's, regenerated with an added f projector that was set by agreement with VASP.", "r²SCAN can give a metal moments that are too large, or that the real one lacks, and can choose the wrong order."], "structure": {"cell": {"a": 3.91, "c": 10.864}, "sites": [["Dy", "2a", 0, 0, 0], ["Fe", "4d", 0, 0.5, 0.25], ["Ge", "4e", 0, 0, 0.386]], "relaxed_in": "r²SCAN", "starting_structure": "a measured one from the Crystallography Open Database"}, "values": {"unscreened_plasma_energy_of_free_electrons_eV": 3.93, "least_unscreened_plasma_energy_over_polarisations_eV": 3.72, "polarisation_of_plasmon_and_onset": "along c", "lowest_plasmon_eV": 16.57, "interband_onset_eV": null, "reflectance_percent": {"450 nm": 42, "550 nm": 46, "633 nm": 51, "650 nm": 52}, "permittivity_at_633_nm": {"ε1": -0.82, "ε2": 16}, "interband_ε2": {"0.5 eV": 29, "0.75 eV": 27, "1 eV": 27, "1.25 eV": 26, "1.5 eV": 24, "2 eV": 15, "3 eV": 10, "5 eV": 9.5}, "plasmonic_quality_−ε1/ε2_at_633_nm": 0.05, "colour_CIELAB": {"L*": 74, "a*": 4, "b*": 5, "C*": 7}, "sunlight_absorbed_by_an_opaque_piece_percent": 48, "daylight_through_a_10_nm_film_percent": 33, "width_of_hyperbolic_range_eV": 0.0, "absorption_of_a_small_sphere_in_water_um2_per_um3": {"400 to 700 nm": 18, "700 to 1350 nm": 5.7}, "mean_interband_ε2_from_800_to_2500_nm": 26}, "ground_state": {"method": "r²SCAN", "program": "our DFT code", "energy_above_hull_meV_per_atom": 0, "magnetic_order_without_4f_moments": "ferromagnetic"}, "notes_on_the_results": {"notes": ["The free electrons' plasma energy is 3.93 eV (3.7 across c and 4.3 along c). The plasmon is given for light polarised along c, where the crystal conducts best. That polarisation's ε₁ first rises through zero at 2.24 eV, but with an ε₂ of 10 that is too damped to count as a plasmon. The lowest zero that is sharp, or has little loss, is the plasmon at 16.57 eV.", "For light polarised along c, the ε₂ of the transitions between bands is already over 1 at 0.3 eV, the lowest energy that is looked at, so no onset is given. A clear window, in which it stays under 1 just above the plasmon, is looked for only where the plasmon lies under 5 eV.", "At 633 nm, by axis, ε is 0.40 + 17i across c and −3.3 + 14i along c. Depending on the polarisation, it reflects 51% across c and 53% along c, a contrast of 3 points by the unrounded values.", "The absorption of a small sphere of it in water has no strong, clear peak between 0.5 and 5 eV, but rises to 46 μm² per μm³ by 5 eV. The sphere's plasmon needs ε₁ near −3.5 and a small ε₂.", "From 0.67 eV to 2.23 eV, ε₁ is negative for one polarisation and positive for another, and that is the widest of several such stretches. But to count as hyperbolic it has to be larger in size than ε₂ in both, and no such range is 0.05 eV wide. Within that stretch it comes nearest at 0.87 eV, where ε is 8.4 + 28i across c and −11 + 36i along c."]}, "run_times": {"this_property": ["Our DFT code, r²SCAN single point with independent-particle optics (5 atoms, 1,568 k-points, 41 empty bands, spin-polarised): 9.9 min on 4 vCPUs (AMD EPYC)."]}}